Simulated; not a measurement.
{"formula": "W3MoSe4S4", "space_group": "P3m1", "property": "refractive index and optical absorption", "method": {"name": "r²SCAN+rVV10 by independent particles, moved to HSE06's gap, without excitons, local fields, phonons or spin–orbit coupling", "program": "dft", "known_error": "In our tests on 54 crystals with direct gaps over 1.2 eV, it missed the refractive index measured below the gap by 3% on average, while Abbe numbers were about a quarter too high, and absorption near the edge was often only half the measured."}, "notes": ["Local fields would lower the index and the absorption most for light polarised perpendicular to its layers. In our tests on four layered semiconductors, that index less the one within the layers was 0.2 to 0.6 too high, so a large birefringence may be half the real one, and a small one many times too small or of the wrong sign. If p, d or f levels of W form a band edge, spin–orbit coupling mixes them, which can brighten a weak or forbidden transition, though not one that parity forbids, and can shrink the spread between polarisations.", "The onsets share the error of HSE06's gap. In our tests on 150 semiconductors to which it gave 1 to 4 eV, HSE06 missed the measured gap by 0.3 eV on average, and was up to about 1 eV too narrow in ionic ones.", "The remaining notes are on the crystal's structure and ground state.", "With spin–orbit coupling a gap in r²SCAN+rVV10 is usually too narrow, so it needn't be nearer the real one than the gap without."], "caution": "Some of these results are doubtful; see the notes after them.", "structure": {"cell": {"a": 3.232, "c": 25.643}, "sites": [["W", "1a", 0, 0, 0], ["W", "1a", 0, 0, 0.4918], ["W", "1b", "1/3", "2/3", 0.2501], ["Mo", "1b", "1/3", "2/3", 0.7416], ["Se", "1a", 0, 0, 0.6759], ["Se", "1a", 0, 0, 0.8072], ["Se", "1b", "1/3", "2/3", 0.0659], ["Se", "1b", "1/3", "2/3", 0.9341], ["S", "1a", 0, 0, 0.1899], ["S", "1a", 0, 0, 0.3102], ["S", "1b", "1/3", "2/3", 0.4316], ["S", "1b", "1/3", "2/3", 0.5519]], "relaxed_in": "r²SCAN+rVV10", "starting_structure": "a calculated one from the Alexandria database"}, "values": {"refractive_index_at_long_wavelengths": 3.45, "electronic_permittivity": 11.9, "refractive_index_at_589_nm": 4.33, "refractive_index_at_589_nm_by_polarisation": {"across c": 4.8, "along c": 3.2}, "birefringence_at_long_wavelengths": 0.72, "birefringence_at_589_nm": 1.595, "abbe_number": null, "onset_of_direct_absorption_at_1_per_μm_eV": 1.95, "onset_above_band_gap_eV": 0.74, "onset_of_direct_absorption_at_10_per_μm_eV": 2.24, "direct_absorption_at_589_nm_per_μm": 7.4, "efficiency_of_an_ideal_solar_cell_0.5_μm_thick_by_direct_absorption_percent": 13.8}, "ground_state": {"method": "r²SCAN+rVV10", "program": "dft", "energy_above_hull_meV_per_atom": 14, "magnetic_order": "none"}, "notes_on_the_results": {"notes": ["Every transition is moved up by 0.28 eV, which makes the least direct gap 1.27 eV, as in HSE06. The band gap in HSE06 is 1.21 eV, and without phonons nothing is absorbed between the two.", "The transition across r²SCAN+rVV10's least direct gap, at K, is weak: its Kane energy 2|p|²/m is 0.01 eV, as a mean over polarisations (0.02 across c and 0.00 along c). That is summed over the 2 transitions within about 0.03 eV of the lowest. The first transition at that point whose mean Kane energy is 1 eV or more lies 0.70 eV higher.", "Direct absorption that is under 1 per μm, but can still matter in a thick piece, begins at the least direct gap of 1.27 eV.", "Some polarisation reaches 1 per μm at 1.94 eV, and at 2.49 eV all of them do, a spread of 0.54 eV. By axis, it is first reached at 1.94 eV across c and 2.49 eV along c.", "Up to 8 eV, the mean ε₂, smoothed by 0.1 eV, has peaks of 15 at 3.6 eV and 13 at 5.2 eV.", "Light of 589 nm lies above the direct gap, so the index there is the real part of a complex one, which we haven't tested and which can change fast with the wavelength. The mean index rises by 0.3106 from 656 to 486 nm, for an Abbe number of 10.7, which doesn't count, since the crystal absorbs at or near those wavelengths.", "Sunlight (AM1.5G) offers 39.3 mA/cm² above the band gap of 1.21 eV, of which a film 500 nm thick on a mirror, with no reflection at its front, absorbs 16.7 by direct transitions. With only the radiative loss of a perfect absorber with that gap, a film's efficiency would be 13.8%.", "Spin–orbit coupling, which is left out, narrows the least direct gap by 0.30 eV, and may move the onsets by as much. The absorption at 589 nm could then be much stronger. A solar cell's efficiency could be far from this one.", "The remaining notes are on the crystal's structure and ground state.", "The crystal's relaxation moved far from the starting structure.", "At its size, the gap in r²SCAN+rVV10 is typically 20 to 40% too narrow, by our tests, and can be under half the real one."]}, "run_times": {"this_property": ["HSE06 single point with band energies (12 atoms, 144 k-points, bands at 3 k-points): 89 s on 16 vCPUs (AMD EPYC).", "HSE06 single point (12 atoms, 144 k-points): 35 s on 16 vCPUs (AMD EPYC).", "r²SCAN+rVV10 single point with independent-particle optics (12 atoms, 144 k-points, 138 bands, k·p interpolation between the k-points): 60 s on 4 vCPUs (AMD EPYC).", "r²SCAN+rVV10 single point with independent-particle optics (12 atoms, 144 k-points, 1 k-point for the optics, 38 empty bands): 50 s on 4 vCPUs (AMD EPYC).", "Together these used 40 vCPU-minutes."]}}